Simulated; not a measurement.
{"formula": "ScFe4Zn8", "space_group": "I4/mmm", "property": "magnetic ground state among collinear orders", "method": {"name": "r²SCAN", "program": "dft", "known_error": "On metals of V to Ni other than oxides and halides in our tests, it told rightly whether a magnet has a net moment or is an antiferromagnet in 82 of 96, made strong magnets' net moments 14% too large on average, and gave moments to 13 of 22 that have no magnetic order. Its competing phases and elements may have used any of our builds. Put on one zero, their energies agreed within 0.13 meV per atom in nine of ten, but about one magnetic run in fifty ended in another state."}, "notes": ["The moments are spins alone, and a site's is that within a sphere whose radius is about 0.4 of its atom's shortest bond.", "r²SCAN puts the magnetic metals Cr, Fe and Co too low in energy beside many of their compounds, so one that has been made can seem unstable, most of all where that element is among its competing phases.", "Plain r²SCAN's moments in the antiferromagnetic metals that we tested were about right where the measured ones are large, but 1 to 2 μB too high where those are about 2 μB or less. Plain r²SCAN also gives moments, small or large, to many metals that have no magnetic order."], "caution": "Some of these results are doubtful; see the notes after them.", "values": {"magnetic_order": "antiferromagnetic", "kind_of_order_is_decided_in_this_method": true, "net_moment_μB_per_formula_unit": 0.0, "site_moments_μB": {"Fe": [2.63, -2.63]}, "list_of_orders": [{"order": "the ground state's order (spins opposed in none of the Fe–Fe pairs at 2.48 Å, all at 4.32 Å and 4/5 at 4.98 Å)", "energy_meV_per_magnetic_atom": -58}, {"order": "spins opposed in none of the Fe–Fe pairs at 2.48 Å, half at 4.32 Å and 2/5 at 4.98 Å", "energy_meV_per_magnetic_atom": -46}, {"order": "parallel spins", "energy_meV_per_magnetic_atom": 0}, {"order": "spins opposed in half of the Fe–Fe pairs at 2.48 Å, half at 4.32 Å and 3/5 at 4.98 Å", "energy_meV_per_magnetic_atom": 48}, {"order": "spins opposed in all of the Fe–Fe pairs at 2.48 Å, none at 4.32 Å and 4/5 at 4.98 Å", "energy_meV_per_magnetic_atom": 190}]}, "structure": {"cell": {"a": 8.591, "c": 5.013}, "sites": [["Sc", "2a", 0, 0, 0], ["Fe", "8f", 0.25, 0.25, 0.25], ["Zn", "8i", 0.3368, 0, 0], ["Zn", "8j", 0.2783, 0.5, 0]], "relaxed_in": "r²SCAN", "starting_structure": "a calculated one from the Alexandria database"}, "ground_state": {"method": "r²SCAN", "program": "dft", "energy_above_hull_meV_per_atom": 94}, "notes_on_the_results": {"notes": ["By their coarse meshes of k-points, the list's energies can be several meV off.", "Spins are parallel out to 2.51 Å, and opposed in all of the Fe–Fe pairs at 4.30 Å and in all at 4.97 Å. The spins form alternating (110) layers, 3.0 Å apart.", "This is the lowest state found from ten collinear starts. The list's distances and energies, per Fe, are from rougher runs with fewer k-points, on the structure relaxed from parallel spins. With the two compared states relaxed and with the full k-points, this state lies 60 meV per Fe below parallel spins. The list leaves out further states, from +60 up."]}}